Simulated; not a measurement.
{"fragment": "MoI", "formula": "MoI", "face": "Mo₅Si₃(110)", "about": "Part of a network of reactions for the thermal atomic layer deposition of Mo5Si3 on itself. The slab was cut from the crystal at rev-vdW-DF2's lattice (a = 9.661, c = 4.905 Å), and is 6.8 Å thick, with its lowest 39% of atoms held and Si outermost. In rev-vdW-DF2 it had the lowest surface energy of 18 endings of 3 low-index faces that aren't polar, each in its smallest cell, at chemical potentials midway between those of the film's equilibria with its two neighbouring solids. In rev-vdW-DF2's tests of this slab with Cl, CO and an adatom, a finer k-mesh than the energies' moved an energy of adsorption by up to 0.01 eV (0.7%), a wider cell (where the site was the same) by 0.010 eV (0.5%), and more held layers by 0.11 eV (5.8%), where the percentages are of those energies' mean size.", "method": "Plane-wave PAW DFT. rev-vdW-DF2 made the structures and vibrations, from starts that learned potentials proposed, and r²SCAN+rVV10, optB88-vdW and RPBE are single points on those structures. optB88-vdW is close kin to rev-vdW-DF2, so their agreement shows little, and RPBE has no dispersion, so it binds large fragments too weakly. A star marks what is adsorbed. Each fragment is alone in its cell on a clean face, where a film that grows is crowded and rough. Energies are electronic, with no zero-point energy unless they say so. The slab is Mo30Si24, with its lowest 21 atoms held, in a cell of 1.01 nm² by 22.5 Å, with a dipole correction. Its k-mesh is 2×2 shifted for structures and 3×3 for energies, which are extrapolated from a Gaussian smearing of 0.2 eV. Each energy had a search for lower electronic states. rev-vdW-DF2's also tested for a magnet, and the other methods have spin only where it found one. Free molecules and solids were relaxed in rev-vdW-DF2 too, in cells and meshes of their own, and each method has one cutoff for them and the slab. Atoms count as bonded within 1.22 times the sum of their covalent radii plus 0.1 Å, and hollows of different stacking aren't told apart. Wavenumbers are with the slab held still, so by the reduced mass the stretch of a bond to one of its atoms is too low, by up to about half where that atom is much the lighter.", "search": "The learned potential PET-MAD relaxed 40 starts, which were made by docking it at random sites. It then tried 16 changes to the lowest. Another learned potential relaxed 48 more starts. DFT relaxed 4 of the proposed structures.", "known_errors": ["Against 9 binding energies of H, O and small molecules on Ru, Rh and Ir, derived from measurements, the mean absolute error was 0.33 eV (29% of the mean size) in rev-vdW-DF2, 0.49 (43%) in r²SCAN+rVV10, 0.33 (29%) in optB88-vdW and 0.29 (25%) in RPBE. In rev-vdW-DF2, all of them were too strong. RPBE's error is mostly that of NH₃ and two alkanes, which it binds too weakly or not at all. In rev-vdW-DF2, 7 differences between them of over 0.2 eV (0.61 on average) were 25% off, and 100% had the right sign. So rev-vdW-DF2 missed our pass mark (0.2 eV and 25%, with differences under 50% off and 85% right in sign). Trends between faces are barely tested. No measured case had a halogen, a precursor or a large ligand, or was on Mo or a compound.", "In all 26 whole reactions that were checked against tabulated enthalpies (of metal halides, carbonyls and RuO₄), all four methods put the way from the gaseous precursor to the film too far uphill, by a mean 1.6 to 1.9 eV a molecule (47% to 57% of the mean size). Their spread doesn't show this error, and how it's shared among the steps is unknown.", "A random 75 early fragments were searched again, about three times as hard and from another seed. In rev-vdW-DF2 that found a state over 0.1 eV lower (3% of a mean formation energy) in 6 of them, by at most 0.8 eV. The larger ones among them had had about 50 to 65 starts on PET-MAD, where later ones have 112."], "first_starts_that_became_something_else_on_PET-MAD": {"Mo* + I*": 4}, "formation_energy_eV": {"reaction": "Mo(solid) + HI(g) → MoI* + 0.5 H2(g)", "rev-vdW-DF2": -0.97, "r²SCAN+rVV10": -1.13, "optB88-vdW": -0.98, "RPBE": -0.57, "range": "0.56 eV, 61% of their mean size (0.16 eV without RPBE)", "signs": "agree"}, "in_rev-vdW-DF2": {"bonded": "Mo to 3 Mo and 3 Si; I to 2 Mo", "bonds_to_the_slab_Å": {"Mo1–Si(s)": [2.37, 2.42, 2.44], "Mo1–Mo(s)": [2.83, 2.94, 3.03], "I2–Mo(s)": [2.82, 2.94]}, "own_bonds_Å": {"Mo1–I2": 2.83}, "bader_charge_e": -0.2, "bader_charges_e": {"Mo1": 0.15, "I2": -0.35}, "work_function_eV": {"clean": 4.92, "with_it": 4.46}, "d_band_centre_of_the_bonded_atoms_when_clean_eV": -0.34, "largest_move_of_a_slab_atom_Å": 0.19, "wavenumbers_cm-1": "61 77 112 163 193 216", "poses_and_their_eV_above_it_on_the_structures_mesh": [["Mo to 3 Mo and 3 Si; I to 2 Mo", 0.0], ["Mo to 3 Mo and 3 Si", 0.29]], "structure_Å": "Mo1 0.00 0.00 0.68; I2 -2.63 0.45 1.63; Mo(s) 0.61 0.65 -2.00; Si(s) -1.01 -1.27 -1.04; Mo(s) -1.96 1.52 -0.89; Mo(s) 1.71 -1.85 -0.99; Si(s) 2.29 0.56 0.09; Si(s) 0.50 2.30 0.10; Mo(s) -3.74 -0.47 -0.93"}, "run_times": ["a search for a fragment's poses with the learned potential PET-MAD (56 atoms): 252 s on 16 vCPUs (Intel Xeon).", "relaxations with a learned potential, and not DFT (56 atoms): 7 s on one shared H100.", "rev-vdW-DF2 relaxation of a slab, 5 runs (54 to 56 atoms): 20 to 248 s each on 16 vCPUs (AMD EPYC, Intel Xeon).", "rev-vdW-DF2 single point on a slab, with a search for lower electronic states, 3 runs (54 to 56 atoms): 14 to 130 s each on 16 vCPUs (AMD EPYC, Intel Xeon).", "r²SCAN+rVV10 single point on a slab, with a search for lower electronic states, 2 runs (54 to 56 atoms): 100 to 105 s each on 16 vCPUs (AMD EPYC, Intel Xeon).", "optB88-vdW single point on a slab, with a search for lower electronic states, 2 runs (54 to 56 atoms): 19 to 66 s each on 16 vCPUs (AMD EPYC, Intel Xeon).", "RPBE single point on a slab, with a search for lower electronic states, 2 runs (54 to 56 atoms): 16 to 106 s each on 16 vCPUs (AMD EPYC, Intel Xeon).", "rev-vdW-DF2 force constants of an adsorbate by finite differences in the DFT code (56 atoms): 100 s on 16 vCPUs (AMD EPYC)."]}